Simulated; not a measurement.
{"formula": "Sc2Mg3", "space_group": "R-3m", "property": "Bader charges", "method": {"name": "r²SCAN, with Bader's analysis of the density", "program": "our DFT code", "known_error": "In our tests on over 100 crystals, our DFT code's and VASP's mean charges of an element differed by 0.01 e in the median, and by about 0.3 e at most, in perchlorates, where our DFT code's match a calculation with all the electrons."}, "notes": ["A Bader charge is not an oxidation state: in a salt it's usually smaller, and in an alloy it also counts how the atoms share the space.", "Our own script averages the atoms' charges, and gives any maximum of the density on a bond between two like atoms of a non-metal or metalloid to those atoms.", "Electrons between the atoms, as in an electride, count as an atom's unless the density has a maximum there."], "caution": "Some of these results are doubtful; see the notes after them.", "values": {"mean_charges_e": {"Sc": null, "Mg": null}, "mean_basin_volumes_Å3": {"Sc": 20.7, "Mg": 20.4}, "electrons_outside_the_atoms_per_formula_unit": null}, "structure": {"cell": {"a": 3.239, "c": 39.29}, "sites": [["Sc", "6c", 0, 0, 0.3998], ["Mg", "3a", 0, 0, 0], ["Mg", "6c", 0, 0, 0.1998]], "relaxed_in": "r²SCAN", "starting_structure": "a calculated one from the Alexandria database"}, "ground_state": {"method": "r²SCAN", "program": "our DFT code", "energy_above_hull_meV_per_atom": 67, "magnetic_order": "ferromagnetic", "kind_of_order_is_decided_in_this_method": false}, "notes_on_the_results": {"notes": ["The density has maxima away from the nuclei, whose 1.83 electrons per formula unit belong to no atom.", "Some are so faint that a small change of the density could remove them. Sc has +0.56 e with them and about +0.21 without and Mg has +0.23 e with them and about −0.14 without, so these charges are not settled.", "The basins leave out 14% of the cell, where the density is under 0.001 electrons per bohr³ or belongs to no atom.", "The remaining notes are on the crystal's structure and ground state.", "Another structure of this formula, one built by analogy with a form of YSc₄Mg₅, in space group P4/mmm, lies 65 meV per atom below the crystal.", "The magnetic order is undecided, since the lowest states are too close to rank with confidence. DFT often gives a metal weak moments that the real one lacks, so this one's may not be real."]}, "run_times": {"this_property": ["Our DFT code, r²SCAN single point with Bader charges (5 atoms, 1,024 k-points, spin-polarised): 83 s on 4 vCPUs (Intel Xeon)."]}}